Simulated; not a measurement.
{"formula": "LaAgSnTe3", "space_group": "P2_1/m", "property": "electric field gradients and quadrupole couplings", "method": {"name": "r²SCAN+rVV10", "program": "dft", "known_error": "In our tests on 74 crystals, 83 quadrupole couplings of various elements lay typically 10% from the measured ones, and within 25% four times in five, though small ones can be far off."}, "notes": ["The gradients are for atoms at rest. Vzz is the tensor's principal value of largest size. A coupling is the size of eQVzz/h, for the isotope's tabulated quadrupole moment Q (Stone, IAEA, INDC(NDS)-0833, 2021). A site's number counts its element's sites in the structure's order.", "Spin–orbit coupling is left out, which can move the gradients at and beside Sn and Te. In our tests it moved some heavy elements' by next to nothing, and Bi's in Bi₂Se₃ by over half.", "The remaining notes are on the crystal's structure and ground state.", "r²SCAN+rVV10 puts Cu's and Ag's filled d levels too high, so such a compound's gap is typically 0.6 to 1.1 eV too narrow, and can close."], "structure": {"cell": {"a": 9.117, "b": 4.36, "c": 9.734, "beta": 102.48}, "sites": [["Ag", "2e", 0.0784, 0.25, 0.0772], ["La", "2e", 0.1764, 0.25, 0.7387], ["Sn", "2e", 0.6628, 0.25, 0.6546], ["Te", "2e", 0.0931, 0.25, 0.3746], ["Te", "2e", 0.5832, 0.25, 0.3354], ["Te", "2e", 0.7512, 0.25, 0.0018]], "relaxed_in": "r²SCAN+rVV10", "starting_structure": "a calculated one from the Alexandria database"}, "values": {"sites": {"Ag": {"Vzz_1e21_V_per_m2": 1.98, "asymmetry": 0.27}, "La": {"Vzz_1e21_V_per_m2": -5.11, "asymmetry": 0.58, "Vzz_axis": "along b", "isotope": "139La", "quadrupole_coupling_size_MHz": 25.4, "highest_NQR_line_MHz": 5.26}, "Sn": {"Vzz_1e21_V_per_m2": -5.9, "asymmetry": 0.33}, "Te1": {"Vzz_1e21_V_per_m2": 8.22, "asymmetry": 0.35}, "Te2": {"Vzz_1e21_V_per_m2": 3.99, "asymmetry": 0.1}, "Te3": {"Vzz_1e21_V_per_m2": 14.9, "asymmetry": 0.32}}}, "ground_state": {"method": "r²SCAN+rVV10", "program": "dft", "energy_above_hull_meV_per_atom": 41, "magnetic_order": "none"}, "run_times": {"this_property": ["r²SCAN+rVV10 single point with electric field gradients (12 atoms, 100 k-points): 21 s on 16 vCPUs (AMD EPYC)."]}}